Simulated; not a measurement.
{"formula": "SrHfS3", "space_group": "Pnma", "property": "self-trapping of a carrier as a small polaron", "of": {"carrier": "electron"}, "method": {"name": "r²SCAN supercell at one k-point, searched from several distortions in PBEsol, with the carrier's self-interaction avoided by taking its energy from an orbital of the distorted, neutral cell and its forces from a run with a twentieth of it", "program": "VASP 6.6.1, with our DFT code for the permittivities", "known_error": "In 34 cases in oxides and halides, of which only three were free holes, it agreed with measurement on whether a carrier traps itself."}, "notes": ["A starting distortion around a single atom was calculated for Hf, and for no other element.", "The values leave out spin–orbit coupling.", "The remaining notes are on the crystal's structure and ground state.", "The gap in r²SCAN is typically 20 to 30% too narrow, by our tests.", "With spin–orbit coupling a gap in r²SCAN is usually too narrow, so it needn't be nearer the real one than the gap without."], "caution": "The crystal's structure or ground state is in some doubt; see the notes after the results.", "structure": {"cell": {"a": 7.088, "b": 9.746, "c": 6.741}, "sites": [["Sr", "4c", 0.0768, 0.25, 0.4768], ["Hf", "4a", 0, 0, 0], ["S", "4c", 0.4823, 0.25, 0.5941], ["S", "8d", 0.1981, 0.548, 0.694]], "relaxed_in": "r²SCAN", "starting_structure": "a calculated one from the Materials Project"}, "values": {"trapping_energy_eV": 0.0}, "ground_state": {"method": "r²SCAN", "program": "our DFT code", "energy_above_hull_meV_per_atom": 7, "magnetic_order": "none"}, "notes_on_the_results": {"notes": ["The supercell has 60 atoms, and its images lie 9.8 Å apart. In that cell, at one mean-value k-point, away from Γ, VASP relaxed one starting distortion with PBEsol, in which it never bound the electron, and then that one with r²SCAN. In r²SCAN, at that k-point, the undistorted cell's lowest empty orbital is 87% on Hf and 11% on S, counting only what lies within spheres about the atoms, which would miss much of it if it is s-like.", "No self-trapped electron was found. From the likeliest starting structure it spread too far to count as localised in both functionals, even when the forces that it exerts on the atoms were artificially increased. So the trapping energy is given as 0. A large polaron, wider than the cell, isn't ruled out.", "The remaining notes are on the crystal's structure and ground state.", "The crystal lies 7 meV per atom above another structure of this formula, one from OQMD in space group Pnma too but with its atoms arranged differently."]}, "run_times": {"this_property": ["Our DFT code, r²SCAN single point (20 atoms, 24 k-points): 33 s on 4 vCPUs (AMD EPYC).", "Our DFT code, r²SCAN DFPT Γ-point phonons, permittivity and Born charges with their ground state (20 atoms, 36 k-points, further k-points of its own for the field's response): 3.1 min on 16 vCPUs (AMD EPYC).", "pydefect, finite-size charge corrections: 2 s on 4 vCPUs (AMD EPYC)."]}}